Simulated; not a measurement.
{"formula": "CaBO2(OH)", "space_group": "P2_1/c", "property": "electric field gradients and quadrupole couplings", "method": {"name": "r²SCAN", "program": "dft", "known_error": "In our tests on 74 crystals, 83 quadrupole couplings of various elements lay typically 10% from the measured ones, and within 25% four times in five, though small ones can be far off."}, "notes": ["The gradients are for atoms at rest. Vzz is the tensor's principal value of largest size. A coupling is the size of eQVzz/h, for the isotope's tabulated quadrupole moment Q (Stone, IAEA, INDC(NDS)-0833, 2021). A site's number counts its element's sites in the structure's order.", "Our tests had no ²H. Where water or a CH₃, NH₃ or NH₄ group turns, a measured coupling is an average, and can be far smaller.", "The remaining notes are on the crystal's structure and ground state.", "The gap in r²SCAN is typically 20 to 30% too narrow, by our tests."], "caution": "Some of these results are doubtful; see the notes after them.", "structure": {"cell": {"a": 3.549, "b": 9.538, "c": 8.035, "beta": 110.96}, "sites": [["Ca", "4e", 0.0787, 0.0073, 0.2881], ["H", "4e", 0.2032, 0.7379, 0.6481], ["B", "4e", 0.2886, 0.2369, 0.0748], ["O", "4e", -0.0085, 0.1679, 0.9318], ["O", "4e", 0.3104, 0.1204, 0.5738], ["O", "4e", 0.4793, 0.6534, 0.2903]], "relaxed_in": "r²SCAN", "starting_structure": "a calculated one from the Materials Project"}, "values": {"sites": {"Ca": {"Vzz_1e21_V_per_m2": -1.94, "asymmetry": 0.51, "isotope": "43Ca", "quadrupole_coupling_size_MHz": 1.91, "highest_NQR_line_MHz": 0.399}, "H": {"Vzz_1e21_V_per_m2": 2.33, "asymmetry": 0.14, "isotope": "2H", "quadrupole_coupling_size_MHz": 0.161, "highest_NQR_line_MHz": 0.126}, "B": {"Vzz_1e21_V_per_m2": 2.66, "asymmetry": 0.35, "Vzz_axis": "at 89° to its shortest bond (to O)", "isotope": "11B", "quadrupole_coupling_size_MHz": 2.61, "highest_NQR_line_MHz": 1.33}, "O1": {"Vzz_1e21_V_per_m2": 8.57, "asymmetry": 0.53, "isotope": "17O", "quadrupole_coupling_size_MHz": 5.3, "highest_NQR_line_MHz": 1.52}, "O2": {"Vzz_1e21_V_per_m2": -5.92, "asymmetry": 0.77, "isotope": "17O", "quadrupole_coupling_size_MHz": 3.66, "highest_NQR_line_MHz": 1.01}, "O3": {"Vzz_1e21_V_per_m2": 4.83, "asymmetry": 0.93, "isotope": "17O", "quadrupole_coupling_size_MHz": 2.99, "highest_NQR_line_MHz": 0.799}}}, "ground_state": {"method": "r²SCAN", "program": "dft", "energy_above_hull_meV_per_atom": 0, "magnetic_order": "none"}, "notes_on_the_results": {"notes": ["By Löwdin's projections, B's p orbital along the axis of Vzz holds 0.54 electrons, and the two across it 0.63 each on average. These counts move charge from anions to cations, so they compare only between sites with like neighbours, and to about 0.03 electron. In our tests an imbalance of under 0.2 electron followed the gradient poorly.", "Where the asymmetry is near 1, Vzz's sign and axis say little.", "The remaining notes are on the crystal's structure and ground state.", "Learned potentials relaxed some other structures of this formula and put them higher, and DFT didn't calculate them, so one may still be lower."]}, "run_times": {"this_property": ["r²SCAN single point with electric field gradients (24 atoms, 162 k-points): 12 s on 16 vCPUs (AMD EPYC).", "r²SCAN single point (24 atoms, 162 k-points): 10 s on 16 vCPUs (AMD EPYC).", "Together these used 5.9 vCPU-minutes."]}}